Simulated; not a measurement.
{"formula": "Ba2BiInSe5", "space_group": "Cmc2_1", "property": "relaxed structure and ground state", "method": {"name": "BEEF-vdW", "program": "VASP 6.6.1", "in_general": "The crystal is relaxed with density functional theory in VASP, a plane-wave PAW code, using BEEF-vdW, a nonlocal van der Waals functional that was trained on molecules, solids and surfaces, with spin. DFT starts from a learned potential's guess (PET-MAD or PET-OMat) where that lies near the starting structure, and from the starting structure too where the guess goes far. A few collinear magnetic orders are tried wherever a moment survives, and the relaxation keeps the starting symmetry unless such an order lowers it. All this is at 0 K, for perfectly ordered crystals, without zero-point energy, spin–orbit coupling or a Hubbard U. VASP gives the energies, forces and stresses, and our own optimiser moves the atoms and the cell, with the stress corrected for the finite cutoff.", "caveats": ["Spin–orbit coupling, which is left out, may narrow or close this gap. In our tests on 266 insulators with bismuth, pooled over methods from PBE and r²SCAN to hybrids and G₀W₀, it took 0.45 eV off the gap in the median, and up to 1.7."]}, "values": {"volume_Å3_per_atom": 32.23, "density_g_per_cm3": 5.69, "formation_energy_eV_per_atom": -1.269, "band_gap_eV": 1.08, "least_direct_gap_eV": 1.21, "magnetic_order": "none"}, "structure": {"cell": {"a": 4.394, "b": 19.596, "c": 13.473}, "sites": [["Ba", "4a", 0, 0.1135, 0], ["Ba", "4a", 0, 0.1275, 0.3728], ["Bi", "4a", 0, 0.217, 0.661], ["In", "4a", 0, 0.4415, 0.2423], ["Se", "4a", 0, 0.0443, 0.6304], ["Se", "4a", 0, 0.2832, 0.0144], ["Se", "4a", 0, 0.3134, 0.3172], ["Se", "4a", 0, 0.3573, 0.6838], ["Se", "4a", 0, 0.4965, 0.9123]], "relaxed_in": "BEEF-vdW", "starting_structure": "a measured one from the Crystallography Open Database", "before_relaxation": {"space_group": "Cmc2_1", "cell": {"a": 4.328, "b": 19.117, "c": 13.181}, "sites": [["Ba", "4a", 0, 0.1128, 0], ["Ba", "4a", 0, 0.1284, 0.3758], ["Bi", "4a", 0, 0.218, 0.6638], ["In", "4a", 0, 0.4408, 0.2426], ["Se", "4a", 0, 0.0444, 0.6325], ["Se", "4a", 0, 0.2837, 0.0185], ["Se", "4a", 0, 0.3123, 0.321], ["Se", "4a", 0, 0.3587, 0.6855], ["Se", "4a", 0, 0.4965, 0.9127]]}}, "measured": ["Measured at an unlisted temperature: a = 4.328 Å, b = 19.117 Å and c = 13.181 Å (Lin et al., Journal of Materials Chemistry, 2012; COD 7215114). The relaxed volume is 6.4% larger. In the measured cell, the relaxed fractional coordinates put every atom within 0.04 Å of its measured place."], "notes_on_the_results": {"notes": ["Relaxed Ba₂BiInSe₅: space group Cmc2_1, 18 atoms in the primitive cell, 32.23 Å³ per atom, 5.69 g/cm³", "Neighbours: Ba1 and Ba2 have 8 Se at 3.32 to 3.83 Å. Bi has 6 Se at 2.77 to 3.41 Å [BiSe₆ octahedron, uneven bonds, angles 84 to 97°]. In has 4 Se (1 at 2.59, 2 at 2.68 and 1 at 2.71 Å) [InSe₄ tetrahedron, angles 96 to 117°]. Se1 has 2 In at 2.68 Å (110° apart), 1 Bi at 3.41 Å and 2 Ba at 3.56 and 3.83 Å. Se2 has 2 Bi at 2.95 Å (96° apart) and 3 Ba (1 at 3.33 and 2 at 3.40 Å). Se3 has 1 In at 2.71 Å, 2 Bi at 3.10 Å and 3 Ba (2 at 3.60 and 1 at 3.72 Å). Se4 has 1 Bi at 2.77 Å and 4 Ba (2 at 3.36 and 2 at 3.38 Å). Se5 has 1 In at 2.59 Å and 4 Ba (2 at 3.32 and 2 at 3.39 Å). The shortest Bi–In distance is 3.96 Å.", "Formation energy: −1.269 eV per atom, from bcc Ba (space group Im-3m), rhombohedral Bi (space group R-3m), tetragonal In (space group I4/mmm) and trigonal Se (space group P3_121).", "Magnetism: no moments survive from a start with parallel spins.", "Band gap (BEEF-vdW): 1.08 eV, indirect, from a point near k = (0.26, 0.99, 0) to Γ. The least direct gap is 1.21 eV, at Γ. Spin–orbit coupling, which is left out, may narrow or close this gap. In our tests on 266 insulators with bismuth, pooled over methods from PBE and r²SCAN to hybrids and G₀W₀, it took 0.45 eV off the gap in the median, and up to 1.7. Here k is in the reciprocal axes of the conventional cell."]}, "run_times": {"this_calculation": ["VASP, BEEF-vdW single point, 2 runs (18 atoms): 2.1 min (40 k-points) and 3.7 min (10 k-points, spin-polarised, light settings) on 32 vCPUs.", "The learned potential PET-OMat, finite-difference Hessian to precondition DFT's relaxation (18 atoms): 10 s on 4 vCPUs (AMD EPYC).", "VASP, BEEF-vdW relaxation (18 atoms, 10 k-points, 3 steps): 3.0 min on 32 vCPUs (Intel Xeon).", "VASP, BEEF-vdW single point with band energies (18 atoms, 20 k-points, bands at 101 k-points): 6.8 min on 32 vCPUs (Intel Xeon).", "Together these used 8.3 vCPU-hours."]}}